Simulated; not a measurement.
{"formula": "HfRh", "space_group": "Pnma", "property": "Bader charges", "method": {"name": "r²SCAN, with Bader's analysis of the density", "program": "our DFT code", "known_error": "In our tests on over 100 crystals, our DFT code's and VASP's mean charges of an element differed by 0.01 e in the median, and by about 0.3 e at most, in perchlorates, where our DFT code's match a calculation with all the electrons."}, "notes": ["A Bader charge is not an oxidation state: in a salt it's usually smaller, and in an alloy it also counts how the atoms share the space.", "Our own script averages the atoms' charges, and gives any maximum of the density on a bond between two like atoms of a non-metal or metalloid to those atoms.", "Electrons between the atoms, as in an electride, count as an atom's unless the density has a maximum there.", "The values leave out spin–orbit coupling."], "values": {"mean_charges_e": {"Hf": 1.63, "Rh": -1.63}, "mean_basin_volumes_Å3": {"Hf": 13.7, "Rh": 21.6}}, "structure": {"cell": {"a": 6.055, "b": 4.461, "c": 5.225}, "sites": [["Hf", "4c", 0.1767, 0.25, 0.1427], ["Rh", "4c", 0.0463, 0.25, 0.6703]], "relaxed_in": "r²SCAN", "starting_structure": "a calculated one from the Alexandria database"}, "ground_state": {"method": "r²SCAN", "program": "our DFT code", "energy_above_hull_meV_per_atom": 29, "magnetic_order": "none"}, "notes_on_the_results": {"notes": ["The remaining notes are on the crystal's structure and ground state.", "The crystal lies 29 meV per atom above another structure of this formula, one built by analogy with a form of ZrRh, in space group Cmcm."]}, "run_times": {"this_property": ["Our DFT code, r²SCAN single point with Bader charges (8 atoms, 600 k-points): 79 s on 4 vCPUs (Intel Xeon)."]}}